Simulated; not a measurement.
{"fragment": "CCHC", "formula": "C3H", "covered_by": "O*, 21 in the cell, or 19.7 a nm²", "face": "Rh(211)", "about": "Part of a network of reactions for the thermal atomic layer deposition of Rh on itself. The slab was cut from the crystal at rev-vdW-DF2's lattice (a = 3.811 Å), and is 8.4 Å thick, with its lowest 50% of atoms held. It has (111) terraces three atoms wide, between (100) steps. In rev-vdW-DF2's tests of this slab with Cl, CO and an adatom, a finer k-mesh than the energies' moved an energy of adsorption by up to 0.02 eV (1.3%), a wider cell (where the site was the same) by 0.006 eV (0.4%), and more held layers by 0.03 eV (1.7%), where the percentages are of those energies' mean size. The clean slab has no moment in rev-vdW-DF2, but r²SCAN+rVV10 has a magnetic state that is 2 meV an atom lower, which isn't used.", "method": "Plane-wave PAW DFT in our DFT code. rev-vdW-DF2 made the structures and vibrations, from starts that learned potentials proposed, and r²SCAN+rVV10, optB88-vdW and RPBE are single points on those structures. optB88-vdW is close kin to rev-vdW-DF2, so their agreement shows little. RPBE has no dispersion, so it binds large fragments too weakly, to the slab and to each other. A star marks what is adsorbed. Energies are electronic, with no zero-point energy unless they say so. PET-MAD ran with D3 dispersion. The slab is Rh72, with its lowest 36 atoms held, in a cell of 1.07 nm² by 25 Å, with a dipole correction. Its k-mesh is 2×2 shifted for structures and 3×3 for energies, which are extrapolated from a Gaussian smearing of 0.2 eV. Each energy had a search for lower electronic states. rev-vdW-DF2's also tested for a magnet, and the other methods have spin only where it found one. In a bond or a structure the slab's atoms are marked (s) and the layer's (l), and z is from the slab's highest atom under the layer alone. Atoms count as bonded within 1.22 times the sum of their covalent radii plus 0.1 Å, and hollows of different stacking aren't told apart. Wavenumbers are with the slab held still, so by the reduced mass the stretch of a bond to one of its atoms is too low, by up to about half where that atom is much the lighter. The layer is held still too, so the stretch of a heavy atom's bond to one of its light atoms can be several times too low. The layer's copies are spectators, and whatever the equation names is added to them. Every structure has that same count, which stay whole on the slab but are arranged anew, and its energy is taken against the layer alone, as its own search arranged it, which needn't be the lowest way. What is added can squeeze the spectators into the rest of a small cell, which can cost more than on a wide face at this coverage. Only a metal atom that is added, bare or in a complex, may bond to spectators, and not if one of its ligands is their like. Any other bond to one counts as another species, and so as another step. Whether such a layer would form, or last at a process's temperature, isn't tested here.", "the_layer_alone_in_rev-vdW-DF2": {"copies_by_their_bonds": {"O to 3 Rh": 9, "O to 4 Rh": 6, "O to 2 Rh": 6}, "copies_under_a_slab_atom": 6, "it_rebuilds_the_face": "It moves atoms of the slab by up to about 1.5 Å."}, "known_errors": ["Against 9 binding energies of H, O and small molecules on Ru, Rh and Ir, derived from measurements, the mean absolute error was 0.33 eV (29% of the mean size) in rev-vdW-DF2, 0.49 (43%) in r²SCAN+rVV10, 0.33 (29%) in optB88-vdW and 0.29 (25%) in RPBE. In rev-vdW-DF2, all of them were too strong. RPBE's error is mostly that of NH₃ and two alkanes, which it binds too weakly or not at all. In rev-vdW-DF2, 7 differences between them of over 0.2 eV (0.61 on average) were 25% off, and 100% had the right sign. So rev-vdW-DF2 missed our pass mark (0.2 eV and 25%, with differences under 50% off and 85% right in sign). Trends between faces are barely tested. No measured case had a halogen, a precursor or a large ligand, or was on Mo or a compound.", "That check is of clean faces. Among spectators only two values were checked, water's binding among O on Ru and CO's barrier to burning among O on Rh (with 0.44 of a layer, against the measured 0.5), and the mean absolute error was 0.18 eV (20% of the mean size) in rev-vdW-DF2, 0.33 (37%) in r²SCAN+rVV10, 0.18 (21%) in optB88-vdW and 0.27 (30%) in RPBE. These are too few for a pass.", "A lower arrangement may exist. A fragment that is no step's reactant has seldom had such a start.", "Of 161 random states and tops on covered faces, a search twice as long from another seed found one lower by over 0.1 eV for 29 (18%), by 1.12 eV at most, and only a higher one for 25. It found one for 1 of the 2 that had none.", "In 14 random cases with no spin in the narrower cells, VASP's r²SCAN+rVV10 gave the saddles' heights over their two ends within 0.008 eV of this program's on average (1.0% of their mean size), and 0.04 eV at worst."], "search": "The learned potential PET-MAD relaxed 124 starts, and then 96 changes to the lowest. Some were set aside, as two spectators came within bonding distance (56 starts); one of the slab's atoms left its site (25 starts); a spectator rose out of contact with the slab (20 starts); it bonded to a spectator (12 starts); it broke up (1 start). Another learned potential relaxed the lowest again. DFT relaxed 2 of the proposed structures.", "reaction": "3 CH4(g) → CCHC* + 5.5 H2(g)", "its_energy_eV": {"covered": {"rev-vdW-DF2": 5.63, "r²SCAN+rVV10": 5.88, "optB88-vdW": 5.57, "RPBE": 6.99, "range": "1.42 eV, 24% of their mean size (0.31 eV without RPBE)", "signs": "agree"}, "clean": {"rev-vdW-DF2": 3.31, "r²SCAN+rVV10": 3.59, "optB88-vdW": 3.48, "RPBE": 4.45}}, "rise_from_the_clean_face_eV": {"rev-vdW-DF2": 2.32, "r²SCAN+rVV10": 2.3, "optB88-vdW": 2.09, "RPBE": 2.54, "range": "0.45 eV, 19% of their mean size (0.23 eV without RPBE)", "signs": "agree"}, "in_rev-vdW-DF2": {"bonded": "C to 3 Rh (×2); C to 1 Rh", "bonded_on_the_clean_face": "C to 3 Rh (×2); C to 1 Rh", "bonds_to_the_slab_Å": {"C1–Rh(s)": [1.95, 2.01, 2.12], "C2–Rh(s)": [2.17], "C4–Rh(s)": [1.95, 2.0, 2.13]}, "own_bonds_Å": {"C1–C2": 1.43, "C2–H3": 1.1, "C2–C4": 1.43}, "bader_charge_e": -0.26, "bader_charges_e": {"C1": -0.2, "C2": -0.01, "H3": 0.17, "C4": -0.2}, "work_function_eV": {"the_layer_alone": 7.13, "with_it": 6.95}, "moment_of_the_cell_μB": 0.24, "wavenumbers_cm-1": "374 391 445 479 525 561 719 862 1107 1161 1230 2984", "to_the_nearest_spectators_Å": ["H3–O(l) 2.48", "C1–O(l) 2.54", "C1–O(l) 2.59"], "structure_Å": "C1 0.00 0.00 -0.01; C2 -1.34 0.23 0.46; H3 -1.98 -0.59 0.82; C4 -1.86 1.49 0.02; Rh(s) 0.71 -1.41 -1.25; Rh(s) -1.21 0.41 -1.70; Rh(s) 1.39 1.37 -0.07; Rh(s) -3.39 1.89 -1.20; Rh(s) -0.86 3.15 -0.06; O(l) -3.56 -2.50 0.93; O(l) 0.06 2.01 -1.57; O(l) 2.04 0.10 -1.59"}, "notes_on_the_results": {"doubts": ["CCHC*, with the layer, moves an atom of the slab by about 1.43 Å, so it doesn't simply lie on the face as that was cut.", "CCHC* has a moment, but r²SCAN+rVV10 would make the whole slab a magnet. So that method ran without spin, and its energy includes rev-vdW-DF2's change with spin, of -0.01 eV."]}, "run_times": ["a search for a fragment's layers with the learned potential PET-MAD (97 atoms): 5,657 s on 16 vCPUs (AMD EPYC).", "anneals by molecular dynamics, and relaxations with a learned potential, and not DFT (93 atoms): 70 s on one shared H100.", "relaxations with a learned potential, and not DFT, 2 runs (93 to 97 atoms): 1 s each on one shared H100.", "rev-vdW-DF2 relaxation of a slab in our DFT code, 7 runs (93 to 97 atoms): 95 to 539 s each on 16 vCPUs (AMD EPYC, Intel Xeon).", "rev-vdW-DF2 single point on a slab in our DFT code, with a search for lower electronic states, 4 runs (93 to 97 atoms): 38 to 1,725 s each on 16 vCPUs (AMD EPYC, Intel Xeon).", "a search for a fragment's poses with the learned potential PET-MAD (76 atoms): 439 s on 16 vCPUs (Intel Xeon).", "a search for a fragment's poses among spectators with the learned potential PET-MAD (97 atoms): 1,360 s on 16 vCPUs (AMD EPYC).", "a search for spectators' places around a held fragment with the learned potential PET-MAD (97 atoms): 499 s on 16 vCPUs (Intel Xeon).", "r²SCAN+rVV10 single point on a slab in our DFT code, with a search for lower electronic states, 2 runs (93 to 97 atoms): 324 to 514 s each on 16 vCPUs (AMD EPYC).", "optB88-vdW single point on a slab in our DFT code, with a search for lower electronic states, 2 runs (93 to 97 atoms): 86 to 1,200 s each on 16 vCPUs (AMD EPYC, Intel Xeon).", "RPBE single point on a slab in our DFT code, with a search for lower electronic states, 2 runs (93 to 97 atoms): 58 to 1,119 s each on 16 vCPUs (AMD EPYC, Intel Xeon).", "rev-vdW-DF2 force constants of an adsorbate by finite differences in our DFT code (97 atoms): 432 s on 16 vCPUs (AMD EPYC)."]}